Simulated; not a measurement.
{"formula": "CaAl2O4", "space_group": "P6_3", "property": "surface energy and band edges", "of": {"face": "(0 0 0 1)", "terminations": ["3 O, with 3 Al at 0.23 Å beneath it as cut", "Ca, with Ca2O3 at 0.52 Å beneath it as cut"]}, "method": {"name": "r²SCAN on a slab", "program": "dft"}, "notes": ["The cut breaks 9.1 Ca–O (2.35 to 2.50 Å) and 4.5 Al–O (1.76 Å) bonds per nm², besides 4.5 Ca–O (2.99 Å) contacts, for the two new faces together.", "The slab's two sides differ, so its energy and stress are their means, and any pair of numbers is in the order of the terminations.", "The slab is bare and stoichiometric. A learned potential (PET-OMat) chose its cut.", "The remaining notes are on the crystal's structure and ground state.", "A real form can lie above another if it is made at high pressure or temperature. DFT can also misrank two forms, as r²SCAN puts rutile above anatase, and hcp Co above bcc.", "The gap in r²SCAN is typically 20 to 30% too narrow, by our tests."], "caution": "Some of these results are doubtful; see the notes after them.", "values": {"mean_surface_energy_J_per_m2": null, "ionisation_energy_eV": null, "electron_affinity_eV": null}, "structure": {"cell": {"a": 8.745, "c": 8.094}, "sites": [["Ca", "2a", 0, 0, 0], ["Ca", "2b", "1/3", "2/3", 0.0031], ["Ca", "2b", "1/3", "2/3", 0.5708], ["Al", "6c", 0.0207, 0.3392, 0.705], ["Al", "6c", 0.0278, 0.3419, 0.3118], ["O", "6c", 0.0984, 0.553, 0.787], ["O", "6c", 0.111, 0.2244, 0.8033], ["O", "6c", 0.1216, 0.3837, 0.5092], ["O", "6c", 0.2081, 0.7909, 0.1768]], "relaxed_in": "r²SCAN", "starting_structure": "a calculated one from the Materials Project", "slab": {"atoms": 126, "thickness_A": 24.3, "surface_cell": {"a": 8.74, "b": 8.74, "gamma": 120.0}}}, "ground_state": {"method": "r²SCAN", "program": "dft", "energy_above_hull_meV_per_atom": 20, "magnetic_order": "none"}, "notes_on_the_results": {"notes": ["As cut, the slab has an electric field inside, from a polar cut or from charge that passes between its sides, and it wasn't relaxed. Another termination of this face needn't have one. Such a field tilts a slab's levels, and makes its energy depend on its thickness. So its figures are unreliable, and none is given as a value.", "The remaining notes are on the crystal's structure and ground state.", "The crystal lies 20 meV per atom above another structure of this formula, one from the Materials Project in space group P2_1/m."], "on_the_method": {"known_error": "None applies, since it gives no value."}}, "run_times": {"this_property": ["The learned potential PET-OMat, first guess at the structure, which DFT may not use (42 atoms): 9 s on 4 vCPUs (Intel Xeon).", "The learned potential PET-OMat, screening and relaxations of candidate slabs, 5 runs: from 2.5 min (at most 128 atoms, 1 face) to 14 min (at most 200 atoms, 5 faces) on 16 vCPUs, summing to 39 min.", "r²SCAN single point, 21 runs: from 28 s (126 atoms, 2 k-points, cell with vacuum) to 11 min (126 atoms, 35 k-points, cell with vacuum) on 16 vCPUs (AMD EPYC), summing to 58 min.", "r²SCAN single point, 4 runs (42 atoms): from 26 s (3×3×3 k-mesh) to 63 s (30 k-points) on 4 vCPUs (AMD EPYC), summing to 2.9 min.", "r²SCAN relaxation in a fixed cell, 6 runs (4 k-points, cell with vacuum): from 29 s (84 atoms, 5 steps) to 4.4 min (210 atoms, 9 steps) on 16 vCPUs (AMD EPYC), summing to 10 min.", "r²SCAN single point with band energies, 3 runs (cell with vacuum): from 2.5 min (126 atoms, 9 k-points, bands at 16 k-points) to 9.7 min (210 atoms, 6 k-points, bands at 17 k-points) on 16 vCPUs (AMD EPYC), summing to 18 min.", "r²SCAN single point with band energies (42 atoms, 3×3×3 k-mesh, bands at 1 k-point): 32 s on 4 vCPUs (AMD EPYC).", "HSE06 single point (42 atoms, 3×3×3 k-mesh): 38 s on 16 vCPUs (AMD EPYC).", "HSE06 single point (126 atoms, 2 k-points, cell with vacuum): 2.0 h on 16 vCPUs (AMD EPYC).", "Together these used 66 vCPU-hours.", "These runs were for 7 cuts of its faces together."]}}